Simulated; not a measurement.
{"fragment": "W(CH3)", "formula": "WCH3", "face": "W(110)", "about": "Part of a network of reactions for the thermal atomic layer deposition of W on itself. The slab was cut from the crystal at rev-vdW-DF2's lattice (a = 3.172 Å), and is 6.7 Å thick, with its lowest 50% of atoms held. In rev-vdW-DF2's tests of this slab with Cl, CO and an adatom, a finer k-mesh than the energies' moved an energy of adsorption by up to 0.04 eV (2.1%), a wider cell (where the site was the same) by 0.010 eV (0.5%), and more held layers by 0.02 eV (0.8%), where the percentages are of those energies' mean size.", "method": "Plane-wave PAW DFT. rev-vdW-DF2 made the structures and vibrations, from starts that learned potentials proposed, and r²SCAN+rVV10, optB88-vdW and RPBE are single points on those structures. optB88-vdW is close kin to rev-vdW-DF2, so their agreement shows little, and RPBE has no dispersion, so it binds large fragments too weakly. A star marks what is adsorbed. Each fragment is alone in its cell on a clean face, where a film that grows is crowded and rough. Energies are electronic, with no zero-point energy unless they say so. The slab is W64, with its lowest 32 atoms held, in a cell of 1.14 nm² by 25 Å, with a dipole correction. Its k-mesh is 3×3 for structures and 3×3 for energies, which are extrapolated from a Gaussian smearing of 0.2 eV. Each energy had a search for lower electronic states. rev-vdW-DF2's also tested for a magnet, and the other methods have spin only where it found one. Free molecules and solids were relaxed in rev-vdW-DF2 too, in cells and meshes of their own, and each method has one cutoff for them and the slab. Atoms count as bonded within 1.22 times the sum of their covalent radii plus 0.1 Å, and hollows of different stacking aren't told apart. Wavenumbers are with the slab held still, so by the reduced mass the stretch of a bond to one of its atoms is too low, by up to about half where that atom is much the lighter.", "search": "The learned potential PET-MAD relaxed 40 starts, which were made by docking it at random sites. It then tried 16 changes to the lowest. Another learned potential relaxed 96 more starts. DFT relaxed 5 of the proposed structures.", "known_errors": ["Against 9 binding energies of H, O and small molecules on Ru, Rh and Ir, derived from measurements, the mean absolute error was 0.33 eV (29% of the mean size) in rev-vdW-DF2, 0.49 (43%) in r²SCAN+rVV10, 0.33 (29%) in optB88-vdW and 0.29 (25%) in RPBE. In rev-vdW-DF2, all of them were too strong. RPBE's error is mostly that of NH₃ and two alkanes, which it binds too weakly or not at all. In rev-vdW-DF2, 7 differences between them of over 0.2 eV (0.61 on average) were 25% off, and 100% had the right sign. So rev-vdW-DF2 missed our pass mark (0.2 eV and 25%, with differences under 50% off and 85% right in sign). Trends between faces are barely tested. No measured case had a halogen, a precursor or a large ligand, or was on Mo or a compound.", "In all 26 whole reactions that were checked against tabulated enthalpies (of metal halides, carbonyls and RuO₄), all four methods put the way from the gaseous precursor to the film too far uphill, by a mean 1.6 to 1.9 eV a molecule (47% to 57% of the mean size). Their spread doesn't show this error, and how it's shared among the steps is unknown.", "A random 75 early fragments were searched again, about three times as hard and from another seed. In rev-vdW-DF2 that found a state over 0.1 eV lower (3% of a mean formation energy) in 6 of them, by at most 0.8 eV. The larger ones among them had had about 50 to 65 starts on PET-MAD, where later ones have 112."], "first_starts_that_became_something_else_on_PET-MAD": {"WHC* + 2 H*": 1}, "formation_energy_eV": {"reaction": "W(solid) + CH4(g) → W(CH3)* + 0.5 H2(g)", "rev-vdW-DF2": 1.41, "r²SCAN+rVV10": 1.37, "optB88-vdW": 1.31, "RPBE": 1.49, "range": "0.18 eV, 13% of their mean size (0.10 eV without RPBE)", "signs": "agree"}, "in_rev-vdW-DF2": {"bonded": "W to 4 W", "bonds_to_the_slab_Å": {"W1–W(s)": [2.51, 2.51, 2.8, 2.8]}, "own_bonds_Å": {"W1–C2": 2.13, "C2–H3": 1.1, "C2–H4": 1.1, "C2–H5": 1.11}, "bader_charge_e": -0.05, "bader_charges_e": {"W1": 0.36, "C2": -0.45, "H3": 0.02, "H4": 0.02, "H5": 0.01}, "work_function_eV": {"clean": 5.02, "with_it": 4.9}, "d_band_centre_of_the_bonded_atoms_when_clean_eV": 0.0, "largest_move_of_a_slab_atom_Å": 0.13, "wavenumbers_cm-1": "7 40 57 108 134 165 419 453 501 1097 1349 1354 2890 2970 2983", "poses_and_their_eV_above_it_on_the_structures_mesh": [["W to 4 W", 0.0], ["W to 4 W; C to 1 W; H to 1 W", 0.04], ["W to 4 W; C to 1 W", 0.53]], "structure_Å": "W1 0.00 0.00 1.87; C2 0.05 -0.01 3.99; H3 1.00 0.39 4.37; H4 -0.10 -1.03 4.39; H5 -0.77 0.63 4.36; W(s) 1.78 -1.26 0.11; W(s) 0.96 1.36 -0.01; W(s) -0.96 -1.36 -0.01; W(s) -1.78 1.26 0.11"}, "run_times": ["a search for a fragment's poses with the learned potential PET-MAD (69 atoms): 116 s on 16 vCPUs (AMD EPYC).", "relaxations with a learned potential, and not DFT (69 atoms): 9 s on one shared H100.", "rev-vdW-DF2 relaxation of a slab, 6 runs (64 to 69 atoms): 78 to 728 s each on 16 vCPUs (AMD EPYC, Intel Xeon).", "rev-vdW-DF2 single point on a slab, with a search for lower electronic states, 4 runs (64 to 69 atoms): 122 to 478 s each on 16 vCPUs (AMD EPYC, Intel Xeon).", "r²SCAN+rVV10 single point on a slab, with a search for lower electronic states, 2 runs (64 to 69 atoms): 151 to 369 s each on 16 vCPUs (AMD EPYC, Intel Xeon).", "optB88-vdW single point on a slab, with a search for lower electronic states, 2 runs (64 to 69 atoms): 45 to 68 s each on 16 vCPUs (AMD EPYC).", "RPBE single point on a slab, with a search for lower electronic states, 2 runs (64 to 69 atoms): 29 to 51 s each on 16 vCPUs (AMD EPYC).", "rev-vdW-DF2 force constants of an adsorbate by finite differences in the DFT code (69 atoms): 683 s on 16 vCPUs (AMD EPYC)."]}